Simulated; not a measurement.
{"formula": "RbPaSe2", "space_group": "R-3m", "property": "magnetic ground state among collinear orders", "method": {"name": "r²SCAN+rVV10", "program": "dft", "known_error": "On compounds of Ce, Yb and the actinides in our tests, it told rightly whether a magnet has a net moment or is an antiferromagnet in 29 of 41, and gave moments to 30 of 43 that have no magnetic order. Its competing phases and elements may have used any of our builds. Put on one zero, their energies agreed within 0.13 meV per atom in nine of ten, but about one magnetic run in fifty ended in another state."}, "notes": ["The moments are spins alone, and a site's is that within a sphere whose radius is about 0.4 of its atom's shortest bond.", "The values with spin–orbit coupling rest on a further run, with no atom moved and the spins started along c. All the others leave it out.", "Few compounds of Pa have been made, so a missing competing phase is likelier than usual.", "A partly filled 5f shell has several states in r²SCAN, and a calculation can end in one that is up to 0.1 eV per atom above the lowest, with another gap and another ranking of the magnetic orders.", "The moments on protactinium are the spins alone, without the orbital moment, which opposes the spin and is usually as large or larger. The real moments on protactinium, and their order, may be quite different, or they may vanish.", "r²SCAN puts the filled 5f levels of protactinium too high and the empty ones too low, which can close a gap.", "r²SCAN+rVV10 can give a metal moments that are too large, or that the real one lacks, and can choose the wrong order."], "caution": "Some of these results are doubtful; see the notes after them.", "values": {"magnetic_order": "antiferromagnetic", "kind_of_order_is_decided_in_this_method": true, "net_moment_μB_per_formula_unit": 0.0, "site_moments_μB": {"Pa": [1.36, -1.36]}, "with_spin_orbit": {"sizes_of_spin_moments_μB": {"Pa": 1.26}}, "without_it_on_the_same_k_points": {"sizes_of_spin_moments_μB": {"Pa": 1.36}}, "list_of_orders": [{"order": "the ground state's order (spins opposed in none of the Pa–Pa pairs at 4.13 Å and all at 8.46 Å)", "energy_meV_per_magnetic_atom": -4.7}, {"order": "parallel spins", "energy_meV_per_magnetic_atom": 0}, {"order": "spins opposed in half of the Pa–Pa pairs at 4.13 Å and half at 8.46 Å", "energy_meV_per_magnetic_atom": 97}, {"order": "spins opposed in all of the Pa–Pa pairs at 4.13 Å and all at 8.46 Å", "energy_meV_per_magnetic_atom": 112}]}, "structure": {"cell": {"a": 4.16, "c": 24.381}, "sites": [["Rb", "3a", 0, 0, 0], ["Pa", "3b", 0, 0, 0.5], ["Se", "6c", 0, 0, 0.2356]], "relaxed_in": "r²SCAN+rVV10", "starting_structure": "a calculated one from the Open Quantum Materials Database"}, "ground_state": {"method": "r²SCAN+rVV10", "program": "dft", "energy_above_hull_meV_per_atom": 33}, "notes_on_the_results": {"notes": ["By their coarse meshes of k-points, the list's energies can be several meV off.", "Spins are parallel out to 8.32 Å, and opposed in all of the Pa–Pa pairs at 8.47 Å and in all at 9.44 Å. The spins form alternating (001) layers, 8.1 Å apart.", "This is the lowest state found from 17 collinear starts. The list's distances and energies, per Pa, are from rougher runs with fewer k-points, on one structure close to the final one. With the two compared states relaxed and with the full k-points, this state lies 4.2 meV per Pa below parallel spins. The list leaves out further states, from +113 up.", "The starting structure's symmetry leaves electrons in a partly filled degenerate level, so strains that split it were tried too, and led to this state. Parallel spins weren't found with the same distortion, so the small difference between the two may hold more than a coupling of the spins.", "Spin–orbit coupling, which the search of orders leaves out, splits an f shell's levels by itself, so the real crystal may gain nothing by distorting.", "A distortion to a lower symmetry strains the crystal by up to 1.7%, which is averaged out in the structure that is given.", "Spin–orbit coupling takes the ground state's density of states at the Fermi level from 0.43 to 0.55 per eV per atom."]}}